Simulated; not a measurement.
{"formula": "Sr3AsP2", "space_group": "P-62m", "property": "electric field gradients and quadrupole couplings", "method": {"name": "r²SCAN+rVV10", "program": "dft", "known_error": "In our tests on 74 crystals, 83 quadrupole couplings of various elements lay typically 10% from the measured ones, and within 25% four times in five, though small ones can be far off."}, "notes": ["The gradients are for atoms at rest. Vzz is the tensor's principal value of largest size. A coupling is the size of eQVzz/h, for the isotope's tabulated quadrupole moment Q (Stone, IAEA, INDC(NDS)-0833, 2021). A site's number counts its element's sites in the structure's order."], "caution": "The crystal's structure or ground state is in some doubt; see the notes after the results.", "structure": {"cell": {"a": 8.134, "c": 6.074}, "sites": [["Sr", "3f", 0.3138, 0, 0], ["Sr", "3g", 0.6378, 0, 0.5], ["As", "2e", 0, 0, 0.2967], ["P", "4h", "1/3", "2/3", 0.1918]], "relaxed_in": "r²SCAN+rVV10", "starting_structure": "a calculated one from the Open Quantum Materials Database"}, "values": {"sites": {"Sr1": {"Vzz_1e21_V_per_m2": -1.55, "asymmetry": 0.37, "isotope": "87Sr", "quadrupole_coupling_size_MHz": 11.5, "highest_NQR_line_MHz": 1.89}, "Sr2": {"Vzz_1e21_V_per_m2": -2.61, "asymmetry": 0.46, "isotope": "87Sr", "quadrupole_coupling_size_MHz": 19.3, "highest_NQR_line_MHz": 3.16}, "As": {"Vzz_1e21_V_per_m2": 29.3, "asymmetry": 0.0, "Vzz_axis": "along c (towards a neighbouring As)", "isotope": "75As", "quadrupole_coupling_size_MHz": 221, "highest_NQR_line_MHz": 110}, "P": {"Vzz_1e21_V_per_m2": 12.6, "asymmetry": 0.0}}}, "ground_state": {"method": "r²SCAN+rVV10", "program": "dft", "energy_above_hull_meV_per_atom": 10, "magnetic_order": "none"}, "notes_on_the_results": {"notes": ["By Löwdin's projections, As's p orbital along the axis of Vzz holds 0.95 electrons, and the two across it 1.45 each on average. These counts move charge from anions to cations, so they compare only between sites with like neighbours, and to about 0.03 electron. In our tests such counts followed large changes of a gradient, but not always those of about 10%.", "The remaining notes are on the crystal's structure and ground state.", "At its size, the gap in r²SCAN+rVV10 is typically 20 to 40% too narrow, by our tests, and can be under half the real one."]}, "run_times": {"this_property": ["r²SCAN+rVV10 single point with electric field gradients (12 atoms, 150 k-points): 27 s on 4 vCPUs (AMD EPYC).", "r²SCAN+rVV10 single point (12 atoms, 150 k-points): 33 s on 4 vCPUs (AMD EPYC).", "Together these used 4.0 vCPU-minutes."]}}